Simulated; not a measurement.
{"formula": "Ba2TeSe", "space_group": "Pmmn", "property": "band gap", "method": {"name": "HSE06, without phonons or spin–orbit coupling, but for the values that name the coupling", "program": "dft", "known_error": "In our tests on 150 semiconductors to which it gave 1 to 4 eV, HSE06 missed the measured gap by 0.3 eV on average, and was up to about 1 eV too narrow in ionic ones."}, "notes": ["The change that spin–orbit coupling makes to the gap is from HSE06 made self-consistent with it.", "In our tests on 16 gaps under 4 eV, HSE06 with the coupling was 0.2 eV narrower than measured on average, and it can be 1 eV narrower in an ionic crystal.", "Coordinates of k are in the reciprocal axes of the conventional cell."], "structure": {"origin_choice": 2, "cell": {"a": 4.797, "b": 6.838, "c": 9.653}, "sites": [["Ba", "2a", 0.25, 0.25, 0.1131], ["Ba", "2a", 0.25, 0.25, 0.6384], ["Te", "2b", 0.25, 0.75, 0.6262], ["Se", "2b", 0.25, 0.75, 0.1215]], "relaxed_in": "r²SCAN+rVV10", "starting_structure": "a calculated one from the Open Quantum Materials Database"}, "values": {"band_gap_eV": 2.39, "gap_type": "indirect, but nearly direct", "valence_top_at": "Γ", "conduction_bottom_at": "zone-boundary point k = (0.5, 0, 0)", "least_direct_gap_eV": 2.41, "least_direct_gap_at": "Γ", "band_gap_with_spin_orbit_eV": 2.15, "least_direct_gap_with_spin_orbit_eV": 2.17}, "ground_state": {"method": "r²SCAN+rVV10", "program": "dft", "energy_above_hull_meV_per_atom": 16, "band_gap_eV": 1.97, "band_gap_with_spin_orbit_eV": 1.75, "magnetic_order": "none"}, "run_times": {"this_property": ["HSE06 single point with band energies, 2 runs (8 atoms, bands at 1 k-point): 8 s (32 k-points) and 15 s (18 k-points) on 16 vCPUs.", "HSE06+SOC single point with band energies (8 atoms, 18 k-points, bands at 1 k-point): 1.8 min on 16 vCPUs (Intel Xeon).", "Together these used 35 vCPU-minutes."]}}